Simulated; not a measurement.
{"title": "ZrCl₄ leaving (*Cl)₃(*O)(*OH)ZrCl, on bare monoclinic ZrO₂(001) (after 4 HCl)", "sort": "desorption of a product", "process": "chemical etching, by neutral molecules or atoms in a vacuum, with no ions, light or solvent", "equation": "(*Cl)₃(*O)(*OH)ZrCl → the surface without it + ZrCl₄(g)", "notation": "A star marks an atom that is bound to the rest of the solid, a dot a dangling bond, and (g) one molecule or atom in the gas.", "surface": "bare monoclinic ZrO₂(001). The surface had already been through *Zr + *O + HCl(g) → *Zr–Cl + *O–H. Then came *ZrCl + *O + HCl(g) → *ZrCl–Cl + *O–H. Then came *ZrCl₂ + *O + HCl(g) → *ZrCl₂–Cl + *O–H. Then came *ZrCl₃ + *O + HCl(g) → *ZrCl₃–Cl + *O–H. Each earlier step gave the lowest such product that a search found, whatever its barrier. A freer search of one of those steps ended with another bond broken, and the search for this step didn't start from that form, whatever its energy.", "series": [{"series": "A surface atom desorbs with its end groups (the earlier steps: 4 × HCl on one cation; what leaves with it: Cl₄)", "what_changes": "the surface and its site", "here": "bare monoclinic ZrO₂(001); Zr"}, {"series": "A surface atom desorbs with its end groups (the surface: bare monoclinic ZrO₂(001); the earlier steps: 4 × HX on one Zr; what leaves with it: X₄; the atom: Zr)", "what_changes": "the halogen X", "here": "Cl"}], "method": {"slab": "The slab was cut from the bulk crystal, with 4 trilayers, of which the lowest is held. Its back is bare and relaxed. For this record DFT relaxed all but the 24 held atoms of the slab's 104 (Zr₃₂H₄O₆₄Cl₄), in a periodic cell of 10.26 by 10.46 Å at 90° (1.07 nm²) that is 27.5 Å high. The cell's sides and the held atoms' places were set beforehand, with our DFT code, another plane-wave PAW code.", "dft": "Plane-wave PAW DFT in VASP 6.6.1, with a cutoff of 500 eV, the Γ point alone, Gaussian smearing of 0.01 eV and a dipole correction. Each gas is one molecule in a box, at the same cutoff. The PAW datasets are VASP's Cl_h, H_GW, O_GW_new and Zr_sv_GW, whose projectors are applied in real space on slabs. Structures were converged on r²SCAN+rVV10's own forces, to 0.03 eV/Å unless a doubt says otherwise, by our optimiser, in which a learned potential only chooses the next point. Each energy is then a single point from a fresh start, with its total moment held at a whole number. Where a closed shell on a slab had orbitals that polarise easily, or a narrow gap, a start with opposed moments was tried too, and a triplet if that won, if the gap was narrow or, in r²SCAN+rVV10, if one atom had filled and empty levels close together. A molecule with a small gap was tried at other total moments. Other methods began from r²SCAN+rVV10's moments, and on a slab kept an open shell's total. The lowest state is given, and that search can miss a lower one. The values in HSE06-D3(BJ), rev-vdW-DF2 and RPBE are such single points on r²SCAN+rVV10's structures, and not those methods' own minima or saddles. RPBE has no dispersion term, so can put a state that dispersion binds, as it does a large adsorbed molecule, far too high. The values on a finer k-mesh are single points on the same structures. Short launches in RPBE start each run, seed its spins, and print the charges of r²SCAN+rVV10's orbitals, which they then hold still. Their energies and forces, of which VASP can warn, aren't used. HSE06's exact exchange is on VASP's coarser grid (PRECFOCK = Fast), which by an estimate puts about 1% of such cases off by 0.02 to 0.05 eV, or over 10% of a small value.", "search": "Paths were searched with the potential PET-MAD (PET-MAD-S 1.6, learned from r²SCAN without spin), with D3(BJ) added. From 1 choice of reacting atoms it relaxed 105 poses with the bonds half made, tried to climb from 13 of them to saddles, and drove the bonds from 26 other starts, and found 3 paths, repeats included. 2 of the lowest paths were then tried in DFT. The record gives the lowest, preferring those without side reactions. Each saddle has a negative curvature in DFT, and was followed down on both sides. A lower path, or another reaction altogether, may exist. Beside those counts, a second search from 26 new starts, with another learned potential, offered DFT no further path. The lowest product was also sought by a second search, from new starts.", "zero_point_terms": "They are harmonic, from the vibrations of 10 atoms at and around the reacting bonds, with all the others held. DFT's are from central differences of 0.03 Å, which soften the turning of an X–H, so that a free H₂'s or HF's reads up to about 200i cm⁻¹. None is given for a value whose free molecule isn't wholly among those atoms."}, "known_errors": ["This sort of step hasn't been checked against measurements. Where 17 saddles from the same search were set against experiments, mostly for small molecules on silicon and metals, r²SCAN+rVV10's energy from the gas was off by 0.38 eV on average (70% of their mean size), and too low in 16. These checks, and any counts of repeated searches, are from calculations in our DFT code, another code. The quickest 26 of 28 steps that were searched afresh in both codes had the same sort of outcome, though in one a search found only a part of the path. Their r²SCAN+rVV10 barriers and other energies differed by a mean 0.018 eV (under 2%), and by at most 0.05 eV but for two reaction energies (0.13 and 0.28 eV), whose searches probably found different products. The other 2 weren't compared.", "In a random 44 steps with a whole barrier, a harder search from another seed moved that by a mean 0.04 eV (3%), and lowered no highest saddle by over 0.05 eV, but in two it found only a barrier 0.3 or 0.5 eV (5 or 48%) higher. Of eight with a partial or stray path, it lowered one by 1.05 eV (75% of those barriers' mean). Of 11 with no barrier, it gave a saddle in one. ", "Energies are electronic ones, extrapolated to no smearing, with no zero-point, thermal or entropy terms and no spin–orbit coupling. They hold for this slab and coverage, and the slab's size wasn't varied for this case.", "A surface that earlier steps prepared may not be in its lowest form. "], "reacting_bonds": {"mechanism_searched": "The reacting Zr atom and its Cl₄ are drawn away from every atom that holds them. They may rest on others before they desorb.", "site_and_mechanism": "directly", "bonds_to_break": ["Zr81–O79", "Zr81–O93", "Cl97–Zr88", "Cl99–Zr86", "Cl101–Zr87"]}, "outcome": "Three saddles were found on the path. After that the atoms had to be dragged into the product's bonding, and fell out of it when they were let go, so the path's end is no minimum. The path's end lies 0.43 eV above saddle 3, so the whole step needs more than its barrier. The step's largest rise is from the surface before the step to the products apart.", "values": [{"quantity": "barrier, for a part of the step", "definition": "The energy of saddle 3 less that of the surface before the step. It's the path's largest rise from a minimum to a later saddle.", "eV": {"r²SCAN+rVV10": 1.97, "HSE06-D3(BJ)": 2.04, "rev-vdW-DF2": 1.76, "RPBE": 1.29, "r²SCAN+rVV10 on a finer k-mesh": 1.97}, "agreement": "The slab's 3 methods with dispersion span 0.28 eV, or 14% of r²SCAN+rVV10's value.", "zero_point_term_to_add_eV": {"r²SCAN+rVV10": -0.01}}, {"quantity": "largest rise", "definition": "Each method's own largest rise from one state to a later one, between the reactants and the products, among the states that it calculated. In r²SCAN+rVV10 it's from the surface before the step to the products apart.", "eV": {"r²SCAN+rVV10": 2.65, "HSE06-D3(BJ)": 3.03, "rev-vdW-DF2": 2.24, "RPBE": 1.29, "r²SCAN+rVV10 on a finer k-mesh": 2.65}, "agreement": "The slab's 3 methods with dispersion span 0.79 eV, or 30% of r²SCAN+rVV10's value."}, {"quantity": "reaction energy", "definition": "The energy of the products apart less that of the surface before the step. It's negative where the step releases energy. The surface after is the lowest of 2 relaxed forms.", "eV": {"r²SCAN+rVV10": 2.65, "HSE06-D3(BJ)": 3.03, "rev-vdW-DF2": 2.24, "RPBE": 0.29, "r²SCAN+rVV10 on a finer k-mesh": 2.65}, "agreement": "The slab's 3 methods with dispersion agree on the sign, and span 0.79 eV, or 30% of r²SCAN+rVV10's value. RPBE, without dispersion, has the same sign as r²SCAN+rVV10."}], "notes": ["Where two minima follow each other on the path, the saddle between them wasn't located. They can differ in conformation or in bonding.", "A separate search over sites and conformers found no product of this equation alone that lies more than 0.05 eV below this path's.", "No rate is given, since the barrier or the vibrations that were calculated don't support one."], "states": {"about": "All of these are r²SCAN+rVV10's, unless a key names another method. An atom's number is its place in the cell, and a bonded neighbour is any atom within about 1.3 times the sum of the covalent radii, which at a saddle can be a mere contact. Energies count from the surface before the step, with any arriving gas far away. An imaginary wavenumber is from DFT's curvature along a direction that the optimiser's model gave, so its size is roughly a lower limit. Stiff vibrations are the harmonic ones above 1300 cm⁻¹, of the atoms around the reacting bonds alone. A slab's gap and edges are those of the whole thin slab at its k-points, surface states and underside included, so they aren't the material's own. Where a molecule has no bound empty level, its LUMO is a state of its box. The dipole is the whole cell's, and is positive where its positive end is on top. Bader's charges are from VASP's smooth valence density, in basins that critic2 found, and in tests lay up to 0.23 e from those of our DFT code (about 6% of Si's, and 10% of H's). ", "in_order": [{"state": "the surface before the step", "is": "a minimum", "energy_eV": 0.0, "lengths_Å": {"Zr81–O79": 1.98, "Zr81–O93": 2.16, "Cl97–Zr88": 2.67, "Cl99–Zr86": 2.65, "Cl101–Zr87": 2.7}, "stiff_vibrations_per_cm": [3585], "bonded_neighbours_Å": {"O79": "Zr81 1.98, Zr87 2.02", "Zr81": "O79 1.98, O93 2.16, Cl103 2.48, Cl101 2.53, Cl99 2.55, Cl97 2.62", "Zr86": "O73 1.98, O94 2.01, O78 2.04, O91 2.18, O70 2.27, Cl99 2.65", "Zr87": "O95 1.92, O79 2.02, O76 2.11, O71 2.24, O90 2.27, Cl101 2.70", "Zr88": "O96 1.95, O80 2.03, O75 2.08, O89 2.18, O72 2.26, Cl97 2.67", "O93": "H104 0.98, Zr85 2.15, Zr81 2.16", "Cl97": "Zr81 2.62, Zr88 2.67", "Cl99": "Zr81 2.55, Zr86 2.65", "Cl101": "Zr81 2.53, Zr87 2.70"}, "bader_charges_e": {"O79": -1.24, "Zr81": 2.52, "Zr86": 2.61, "Zr87": 2.58, "Zr88": 2.61, "O93": -1.35, "Cl97": -0.71, "Cl99": -0.68, "Cl101": -0.65}, "gap_eV": {"r²SCAN+rVV10": 3.52, "HSE06-D3(BJ)": 4.51}, "band_edges_from_the_vacuum_eV": {"r²SCAN+rVV10": {"highest_filled": -7.43, "lowest_empty": -3.91}, "HSE06-D3(BJ)": {"highest_filled": -8.06, "lowest_empty": -3.55}}, "dipole_e_Å": -0.17, "angles_deg": {"Zr81–O79–Zr87": 120}}, {"state": "the path's start", "is": "a minimum", "energy_eV": 0.0, "lengths_Å": {"Zr81–O79": 1.98, "Zr81–O93": 2.16, "Cl97–Zr88": 2.67, "Cl99–Zr86": 2.65, "Cl101–Zr87": 2.71}}, {"state": "saddle 1", "is": "a saddle", "energy_eV": 0.13, "lengths_Å": {"Zr81–O79": 1.95, "Zr81–O93": 2.21, "Cl97–Zr88": 2.6, "Cl99–Zr86": 2.77, "Cl101–Zr87": 3.52}, "stiff_vibrations_per_cm": [3377], "bonded_neighbours_Å": {"O79": "Zr81 1.95, Zr87 2.01", "Zr81": "O79 1.95, O93 2.21, Cl101 2.44, Cl103 2.52, Cl99 2.54, Cl97 2.68", "Zr86": "O73 1.98, O94 2.02, O78 2.04, O91 2.19, O70 2.29, Cl99 2.77", "Zr87": "O95 1.89, O79 2.01, O76 2.10, O71 2.19, O90 2.23", "Zr88": "O96 1.95, O80 2.04, O75 2.09, O89 2.15, O72 2.24, Cl97 2.60", "O93": "H104 0.98, Zr85 2.09, Zr81 2.21", "Cl97": "Zr88 2.60, Zr81 2.68", "Cl99": "Zr81 2.54, Zr86 2.77", "Cl101": "Zr81 2.44"}, "bader_charges_e": {"O79": -1.24, "Zr81": 2.5, "Zr86": 2.62, "Zr87": 2.59, "Zr88": 2.61, "O93": -1.35, "Cl97": -0.71, "Cl99": -0.69, "Cl101": -0.63}, "gap_eV": {"r²SCAN+rVV10": 3.82, "HSE06-D3(BJ)": 4.76}, "dipole_e_Å": -0.27}, {"state": "intermediate 1", "is": "a minimum", "energy_eV": 0.05, "lengths_Å": {"Zr81–O79": 1.91, "Zr81–O93": 2.24, "Cl97–Zr88": 2.59, "Cl99–Zr86": 2.82, "Cl101–Zr87": 4.27}}, {"state": "saddle 2", "is": "a saddle", "energy_eV": 0.21, "lengths_Å": {"Zr81–O79": 1.91, "Zr81–O93": 2.61, "Cl97–Zr88": 2.78, "Cl99–Zr86": 3.63, "Cl101–Zr87": 4.13}, "stiff_vibrations_per_cm": [3588], "bonded_neighbours_Å": {"O79": "Zr81 1.91, Zr87 2.01", "Zr81": "O79 1.91, O93 2.61, Cl99 2.41, Cl101 2.42, Cl103 2.49, Cl97 2.77", "Zr86": "O73 1.99, O94 2.02, O78 2.02, O70 2.19, O91 2.21, Cl97 3.09", "Zr87": "O95 1.90, O79 2.01, O76 2.08, O71 2.16, O90 2.18", "Zr88": "O96 1.95, O80 2.03, O75 2.10, O89 2.15, O72 2.23, Cl97 2.78", "O93": "H104 0.97, Zr85 2.17, Zr82 2.46, Zr81 2.61", "Cl97": "Zr81 2.77, Zr88 2.78, Zr86 3.09", "Cl99": "Zr81 2.41", "Cl101": "Zr81 2.42"}, "bader_charges_e": {"O79": -1.23, "Zr81": 2.46, "Zr86": 2.63, "Zr87": 2.59, "Zr88": 2.62, "O93": -1.37, "Cl97": -0.73, "Cl99": -0.67, "Cl101": -0.63}, "gap_eV": {"r²SCAN+rVV10": 3.97, "HSE06-D3(BJ)": 5.05}, "dipole_e_Å": -0.17, "other_bonds_since_the_reactants": "Zr82–O93 formed"}, {"state": "intermediate 2", "is": "a minimum", "energy_eV": 0.08, "lengths_Å": {"Zr81–O79": 1.89, "Zr81–O93": 3.56, "Cl97–Zr88": 2.67, "Cl99–Zr86": 3.62, "Cl101–Zr87": 4.54}, "other_bonds_since_the_reactants": "Zr82–O93 formed"}, {"state": "saddle 3", "is": "a saddle", "energy_eV": 1.97, "lengths_Å": {"Zr81–O79": 3.56, "Zr81–O93": 3.91, "Cl97–Zr88": 2.89, "Cl99–Zr86": 4.34, "Cl101–Zr87": 6.35}, "stiff_vibrations_per_cm": [3769], "bonded_neighbours_Å": {"O79": "Zr87 1.91, Zr63 2.13", "Zr81": "Cl101 2.31, Cl99 2.32, Cl97 2.34, Cl103 2.35", "Zr86": "O94 1.98, O73 1.98, O78 2.00, O91 2.16, O70 2.19", "Zr87": "O79 1.91, O95 1.95, O76 2.12, O90 2.21, O71 2.22", "Zr88": "O96 1.94, O80 2.00, O75 2.07, O72 2.14, O89 2.18, Cl97 2.89", "O93": "H104 0.97, Zr85 2.19, Zr82 2.29", "Cl97": "Zr81 2.34, Zr88 2.89", "Cl99": "Zr81 2.32", "Cl101": "Zr81 2.31"}, "bader_charges_e": {"O79": -1.24, "Zr81": 2.35, "Zr86": 2.59, "Zr87": 2.54, "Zr88": 2.6, "O93": -1.32, "Cl97": -0.61, "Cl99": -0.58, "Cl101": -0.54}, "gap_eV": {"r²SCAN+rVV10": 2.24, "HSE06-D3(BJ)": 3.24}, "dipole_e_Å": 0.75, "other_bonds_since_the_reactants": "Zr63–O79 and Zr82–O93 formed"}, {"state": "intermediate 3", "is": "a minimum", "energy_eV": 1.36, "lengths_Å": {"Zr81–O79": 4.69, "Zr81–O93": 2.2, "Cl97–Zr88": 4.41, "Cl99–Zr86": 5.08, "Cl101–Zr87": 6.73}, "other_bonds_since_the_reactants": "Zr63–O79 and Zr86–Cl97 formed"}, {"state": "the path's end", "is": "no minimum, but the point to which the atoms were dragged", "energy_eV": 2.4, "lengths_Å": {"Zr81–O79": 6.4, "Zr81–O93": 5.02, "Cl97–Zr88": 5.35, "Cl99–Zr86": 6.7, "Cl101–Zr87": 8.4}, "other_bonds_since_the_reactants": "Zr63–O79 and Zr82–O93 formed"}, {"state": "the surface after the step", "is": "a minimum", "stiff_vibrations_per_cm": [3777], "bonded_neighbours_Å": {"O79": "Zr87 1.89, Zr63 2.07", "Zr86": "O73 1.97, O94 1.98, O78 2.01, O91 2.19, O70 2.21", "Zr87": "O79 1.89, O95 1.95, O76 2.11, O90 2.20, O71 2.26", "Zr88": "O96 1.95, O80 2.00, O75 2.07, O72 2.13, O89 2.13", "O93": "H104 0.96, Zr85 2.17, Zr82 2.34"}, "bader_charges_e": {"O79": -1.21, "Zr86": 2.6, "Zr87": 2.54, "Zr88": 2.61, "O93": -1.34}, "gap_eV": {"r²SCAN+rVV10": 3.97, "HSE06-D3(BJ)": 5.06}, "band_edges_from_the_vacuum_eV": {"r²SCAN+rVV10": {"highest_filled": -6.22, "lowest_empty": -2.25}, "HSE06-D3(BJ)": {"highest_filled": -6.92, "lowest_empty": -1.87}}, "dipole_e_Å": 0.67, "other_bonds_since_the_reactants": "Zr63–O79 and Zr82–O93 formed"}, {"state": "the leaving gas", "is": "a molecule of ZrCl₄", "bonded_neighbours_Å": {"Zr81": "Cl103 2.32, Cl101 2.32, Cl99 2.32, Cl97 2.32", "Cl97": "Zr81 2.32", "Cl99": "Zr81 2.32", "Cl101": "Zr81 2.32"}, "bader_charges_e": {"Zr81": 2.34, "Cl97": -0.58, "Cl99": -0.58, "Cl101": -0.58}, "homo_lumo_gap_eV": {"r²SCAN+rVV10": 5.3, "HSE06-D3(BJ)": 6.2}}]}, "structures": {"about": "Positions in Å of the reacting groups and the atoms that hold them, with the vacuum along +z. The minima and saddles are r²SCAN+rVV10's. The slab is periodic in its plane, so two bonded atoms may be printed a cell apart.", "the path's start": "Zr63 -0.60 2.58 12.41; O70 2.79 6.47 13.37; O71 -1.93 1.31 13.42; O72 -2.32 6.51 13.42; O73 3.42 3.99 13.64; O75 -1.82 3.98 13.74; O76 -1.97 -1.29 13.97; O78 5.20 6.80 14.27; O79 0.54 1.42 14.98; O80 0.11 6.61 14.37; Zr81 1.59 1.91 16.59; Zr82 1.69 -2.67 14.82; Zr85 -5.76 -0.15 14.72; Zr86 3.94 5.36 14.98; Zr87 -1.06 0.20 15.16; Zr88 -1.34 5.44 15.15; O89 -2.19 3.80 16.33; O90 0.33 -1.42 15.94; O91 5.89 4.48 15.42; O93 3.02 0.34 16.21; O94 2.78 6.66 15.98; O95 -2.60 1.14 15.84; O96 -2.42 6.78 16.06; Cl97 0.64 4.35 16.56; Cl99 3.63 3.43 16.77; Cl101 -0.46 0.91 17.70; Cl103 2.38 1.37 18.88; H104 3.34 0.17 17.11", "saddle 1": "Zr63 -0.60 2.58 12.37; O70 2.77 6.46 13.42; O71 -1.91 1.29 13.39; O72 -2.29 6.49 13.40; O73 3.43 3.97 13.69; O75 -1.80 3.96 13.72; O76 -2.00 -1.34 13.92; O78 5.19 6.73 14.29; O79 0.58 1.37 15.09; O80 0.11 6.71 14.37; Zr81 1.58 1.89 16.69; Zr82 1.70 -2.62 14.86; Zr85 -5.75 -0.16 14.72; Zr86 3.91 5.33 15.05; Zr87 -1.01 0.14 15.03; Zr88 -1.31 5.43 15.12; O89 -2.11 3.83 16.30; O90 0.31 -1.36 16.03; O91 5.83 4.37 15.48; O93 3.04 0.33 16.12; O94 2.83 6.75 16.01; O95 -2.41 1.10 15.87; O96 -2.41 6.75 16.04; Cl97 0.82 4.42 16.20; Cl99 3.60 3.39 17.00; Cl101 -0.45 1.90 18.03; Cl103 2.27 0.63 18.76; H104 3.25 0.04 17.04", "saddle 2": "Zr63 -0.63 2.57 12.38; O70 2.80 6.46 13.39; O71 -1.95 1.29 13.41; O72 -2.22 6.48 13.39; O73 3.42 3.97 13.69; O75 -1.82 3.96 13.75; O76 -2.04 -1.35 13.88; O78 5.22 6.69 14.26; O79 0.50 1.31 15.20; O80 0.18 6.80 14.40; Zr81 1.45 1.67 16.82; Zr82 1.71 -2.39 14.93; Zr85 -5.75 -0.22 14.72; Zr86 3.84 5.41 15.01; Zr87 -1.12 0.13 15.03; Zr88 -1.18 5.45 15.08; O89 -2.05 3.89 16.28; O90 0.05 -1.41 16.03; O91 5.65 4.30 15.64; O93 2.75 -0.43 15.98; O94 2.84 6.86 15.98; O95 -2.41 1.17 15.94; O96 -2.38 6.69 15.99; Cl97 1.15 4.32 16.07; Cl99 3.74 2.39 17.01; Cl101 -0.27 2.47 18.33; Cl103 1.47 -0.15 18.52; H104 2.93 -0.69 16.91", "saddle 3": "Zr63 -0.50 2.54 12.68; O70 2.86 6.53 13.34; O71 -2.21 1.37 13.40; O72 -2.23 6.53 13.39; O73 3.33 3.99 13.74; O75 -1.90 4.01 13.81; O76 -1.97 -1.25 13.86; O78 5.28 6.80 14.23; O79 0.18 1.61 14.47; O80 0.18 6.78 14.45; Zr81 1.65 2.48 17.59; Zr82 1.79 -2.43 14.85; Zr85 -5.77 -0.21 14.69; Zr86 3.96 5.46 14.90; Zr87 -1.10 0.31 15.00; Zr88 -1.29 5.56 15.05; O89 -2.15 4.05 16.36; O90 0.24 -1.22 15.87; O91 5.53 4.28 15.80; O93 2.94 -0.89 16.09; O94 2.80 6.66 15.95; O95 -2.38 1.37 16.01; O96 -2.41 6.82 16.01; Cl97 1.02 4.28 16.22; Cl99 3.86 1.85 17.30; Cl101 1.78 3.57 19.62; Cl103 0.03 0.87 18.15; H104 3.36 -1.27 16.87", "the surface after the step": "Zr63 -0.50 2.54 12.64; O70 -7.37 -3.96 13.35; O71 -2.20 1.37 13.38; O72 -2.18 -3.94 13.35; O73 -6.95 -6.51 13.76; O75 -1.93 -6.47 13.77; O76 -1.93 -1.28 13.85; O78 -4.95 -3.68 14.23; O79 0.22 1.57 14.32; O80 0.22 -3.65 14.48; Zr82 1.85 -2.47 14.88; Zr85 -5.72 -0.23 14.69; Zr86 -6.24 -5.06 14.90; Zr87 -1.00 0.27 14.94; Zr88 -1.23 -4.94 14.98; O89 -1.86 -6.47 16.32; O90 0.41 -1.10 15.92; O91 -4.61 -6.19 15.83; O93 3.08 -0.92 16.13; O94 -7.46 -3.92 15.95; O95 -2.23 1.35 16.00; O96 -2.39 -3.72 15.97; H104 3.52 -1.29 16.91"}, "run_times": ["search for the lowest product with the learned potential PET-MAD and D3(BJ), 6 runs (98 to 104 atoms): 264 to 464 s each on 16 vCPUs (AMD EPYC, Intel Xeon).", "r²SCAN+rVV10 relaxation in VASP, with the learned potential PET-MAD choosing the steps, 15 runs (96 to 104 atoms): 295 to 1,497 s each on 32 vCPUs (AMD EPYC, Intel Xeon).", "r²SCAN+rVV10 single point in VASP, after a rough start in RPBE, 29 runs (96 to 104 atoms): 201 to 1,108 s each on 32 vCPUs (AMD EPYC, Intel Xeon).", "r²SCAN+rVV10 relaxation of a molecule in VASP, with the learned potential PET-MAD choosing the steps, 3 runs (2 to 5 atoms): 57 to 259 s each on 8 vCPUs (AMD EPYC, Intel Xeon).", "r²SCAN+rVV10 single point of a molecule in VASP, after a rough start in RPBE, 4 runs (2 to 5 atoms): 67 to 139 s each on 8 vCPUs (AMD EPYC, Intel Xeon).", "relaxations with the learned potential PET-MAD and D3(BJ) (104 atoms): 414 s on 8 vCPUs (AMD EPYC).", "search for the step's paths with the learned potential PET-MAD and D3(BJ) (104 atoms): 9,791 s on 16 vCPUs (AMD EPYC).", "starts for a second search with the learned potential PET-MAD and D3(BJ) (104 atoms): 381 s on 8 vCPUs (AMD EPYC).", "searches for saddles and their ends with a learned potential, and not DFT (104 atoms): 86 s on one shared H100.", "r²SCAN+rVV10 search for saddles and their ends in VASP, with the learned potential PET-MAD choosing the steps (104 atoms): 43,584 s on 32 vCPUs (AMD EPYC).", "first guesses at the step's saddles with the learned potential PET-MAD and D3(BJ) (104 atoms): 267 s on 16 vCPUs (Intel Xeon).", "relaxations with a learned potential, and not DFT (99 atoms): 16 s on one shared H100.", "checks of the proposed structures with the learned potential PET-MAD and D3(BJ) (104 atoms): 47 s on 8 vCPUs (AMD EPYC).", "rev-vdW-DF2 single point of a molecule in VASP, after a rough start in RPBE (5 atoms): 52 s on 8 vCPUs (Intel Xeon).", "RPBE single point of a molecule in VASP, after a rough start in RPBE (5 atoms): 28 s on 8 vCPUs (Intel Xeon).", "HSE06-D3(BJ) single point of a molecule in VASP, after a rough start in RPBE (5 atoms): 39 s on 8 vCPUs (Intel Xeon).", "rev-vdW-DF2 single point in VASP, after a rough start in RPBE, 5 runs (99 to 104 atoms): 177 to 255 s each on 16 vCPUs (AMD EPYC, Intel Xeon).", "RPBE single point in VASP, after a rough start in RPBE, 5 runs (99 to 104 atoms): 162 to 204 s each on 16 vCPUs (AMD EPYC, Intel Xeon).", "HSE06-D3(BJ) single point in VASP, after a rough start in RPBE, 5 runs (99 to 104 atoms): 442 to 739 s each on 32 vCPUs (AMD EPYC, Intel Xeon).", "r²SCAN+rVV10 force constants by finite differences in VASP, 5 runs (99 to 104 atoms): 2,472 to 4,849 s each on 32 vCPUs (AMD EPYC, Intel Xeon).", "r²SCAN+rVV10 force constants by finite differences in VASP (5 atoms): 1,039 s on 8 vCPUs (Intel Xeon)."]}